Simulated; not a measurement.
{"formula": "CuGa2O4", "space_group": "P4_122", "property": "band gap and magnetic moments under pressure", "method": {"name": "r²SCAN, from cells of slightly less and more volume with the shape and atoms relaxed, at 0 K", "program": "dft", "known_error": "In our tests of r²SCAN on nine mostly stiff crystals without moments, the gap's dE/d ln V was on average 1.0 eV from the measured one and its dE/dP 7 meV per GPa, though a soft crystal's error per GPa can be many times that, and those tests say nothing of a magnet's slopes."}, "notes": ["The remaining notes are on the crystal's structure and ground state.", "r²SCAN can choose the wrong magnetic order, or give one to a crystal that really has none."], "caution": "The crystal's structure or ground state is in some doubt; see the notes after the results.", "structure": {"cell": {"a": 5.744, "c": 8.684}, "sites": [["Cu", "4a", 0, 0.2407, 0], ["Ga", "4b", 0.5, 0.2415, 0], ["Ga", "4c", 0.2552, 0.2552, 0.375], ["O", "8d", 0.0149, 0.2569, 0.7391], ["O", "8d", 0.257, 0.4832, 0.9901]], "relaxed_in": "r²SCAN", "starting_structure": "a calculated one from the Open Quantum Materials Database"}, "values": {"gap_slope_with_pressure_meV_per_GPa": -11.4, "gap_slope_with_log_volume_eV": 2.18, "least_direct_gap_slope_with_log_volume_eV": 2.02, "log_moment_slope_with_log_volume": 0.09, "hydrostatic_bulk_modulus_GPa": 192}, "ground_state": {"method": "r²SCAN", "program": "dft", "energy_above_hull_meV_per_atom": 41, "band_gap_eV": 1.13, "magnetic_order": "antiferromagnetic"}, "notes_on_the_results": {"notes": ["With 2% less and more volume (steps of 0.02 in ln V), and the shape and atoms relaxed, in the same magnetic order, the pressure changes by +4.04 and −3.62 GPa, which is a bulk modulus of 192 GPa. Each 1% of volume changes a by 0.23% and c by 0.54%.", "The r²SCAN gap changes by −43 meV when squeezed and by +45 meV when stretched, so dE/d ln V is 2.18 eV and dE/dP is −11.4 meV per GPa.", "The least direct gap changes by −39 meV when squeezed and by +42 meV when stretched, so its dE/d ln V is 2.02 eV and its dE/dP is −10.5 meV per GPa.", "The integral of the spin density's size, which is 0.15 μB per atom, changes by −0.18% when squeezed and by +0.18% when stretched, so d ln m/d ln V is 0.09.", "The remaining notes are on the crystal's structure and ground state.", "Another structure of this formula, one from the Materials Project in space group Imma, lies 6 meV per atom below the crystal.", "Without a U, the gap in r²SCAN of a compound with moments on an open d shell can be several times too narrow."]}, "run_times": {"this_property": ["r²SCAN relaxation in a fixed cell, 5 runs (56 atoms, 5×5×5 k-mesh, spin-polarised): from 55 s (2 steps) to 2.2 min (4 steps) on 16 vCPUs (AMD EPYC), summing to 6.9 min.", "r²SCAN single point with band energies, 3 runs (56 atoms, 5×5×5 k-mesh, bands at 22 k-points, spin-polarised): 66 to 78 s each on 16 vCPUs (AMD EPYC), summing to 3.5 min.", "Together these used 2.8 vCPU-hours."]}}